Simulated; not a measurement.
{"material": "TiAl(101) on MgB₂(10−11) (aluminium diboride structure)", "family": "metal films on ceramics with which they would react", "design": {"metal": "TiAl(101)", "substrate": "MgB2(10-11)"}, "interface": "TiAl(101) on MgB₂(10−11) (aluminium diboride structure)", "metal_structure": "L1₀", "model": "A clean film on a clean face, at 0 K. It is strained to a common cell with at least six of its atoms to a layer, and never to a smaller one or a multiple of that, even where the two lattices match, so it usually meets the face at many different sites. The work of adhesion is the work to part them, or twice the metal's surface energy if that is less. The contact angle follows from it by the Young–Dupré equation.", "method": "r²SCAN+rVV10 with PAW at 450 eV, in the DFT code. The learned potential PET-MAD searched for the face's reconstruction and the film's placing, and DFT relaxed the lowest that it found, with the ceramic's lower half held and the film's outer layers rigid. There is no dipole correction. Each material's crystal and surface energy, and an insulator's band edges, were calculated once beforehand, and aren't among this design's timed runs.", "check_against_measurements": {"summary": "This method failed its check. On 45 pairs that would react, changes in the work of adhesion were 1.3 J/m² from those of liquid drops, mostly read at second hand, where 0.45 was allowed and predicting none gives 0.94. Under half of the large changes had the right sign. The drops' works were divided by 0.78, for temperature. A real drop lies on the products of its reaction, while this film lies on the unreacted crystal. The angle was not scored, and the height and any barrier are unchecked.", "properties": {}}, "warnings": ["The film is perfectly ordered, and none of its elements is let gather at a face. Its contact angle is only formal."], "work_of_adhesion_J_per_m2": 3.31, "work_to_part_J_per_m2": 3.31, "work_to_part_before_sides_relax_J_per_m2": 4.51, "work_to_part_by_PET_MAD_J_per_m2": 3.11, "given_back_as_sides_relax_J_per_m2": {"film": 0.36, "ceramic": 0.84}, "contact_angle_degrees": 52, "metal_surface_energy_J_per_m2": 2.05, "ceramic_surface_energy_mean_of_both_faces_J_per_m2": 2.13, "first_layer_above_highest_ceramic_atom_angstrom": 1.78, "first_layer_to_nearest_ceramic_atom": {"Al–B": {"least_angstrom": 2.12, "mean_angstrom": 2.45, "film_atoms": 5, "film_atoms_near_the_least": 3, "near_means_within_angstrom": 0.35}, "Al–Mg": {"least_angstrom": 2.7, "mean_angstrom": 2.84, "film_atoms": 5, "film_atoms_near_the_least": 4, "near_means_within_angstrom": 0.35}, "Ti–B": {"least_angstrom": 2.23, "mean_angstrom": 2.38, "film_atoms": 5, "film_atoms_near_the_least": 4, "near_means_within_angstrom": 0.35}, "Ti–Mg": {"least_angstrom": 2.68, "mean_angstrom": 2.84, "film_atoms": 5, "film_atoms_near_the_least": 4, "near_means_within_angstrom": 0.35}}, "in_the_top_angstrom_of_a_cell_of_the_bare_face": "2 B and 1 Mg", "area_angstrom2": 67.4, "film_principal_strains": [0.0344, -0.0581], "angle_as_laid_between_film_shortest_in_plane_bond_and_face_shortest_repeat_degrees": 17.7, "k_mesh": [6, 2, 1], "crystals": ["MgB₂ is indexed in P6/mmm, with a = 3.067 Å, c = 3.504 Å, as DFT relaxed it. It started from the Crystallography Open Database's entry 1000026, which PET-MAD relaxed first.", "TiAl is indexed in P4/mmm, with a = 2.806 Å, c = 4.057 Å, as DFT relaxed it. It started from the Materials Project's entry mp-1953, which PET-MAD relaxed first."], "structure_relaxed_by_PET_MAD": {"cell_angstrom": [[-3.646, 2.896, 0.0], [-8.698, -11.585, 0.0], [0.0, 0.0, 26.796]], "elements": ["B", "B", "B", "B", "B", "Mg", "Mg", "Mg", "Mg", "Mg", "B", "B", "B", "B", "B", "B", "B", "B", "B", "B", "Mg", "Mg", "Mg", "Mg", "Mg", "B", "B", "B", "B", "B", "B", "B", "B", "B", "B", "Mg", "Mg", "Mg", "Mg", "Mg", "B", "B", "B", "B", "B", "B", "B", "B", "B", "B", "Mg", "Mg", "Mg", "Mg", "Mg", "B", "B", "B", "B", "B", "Ti", "Ti", "Ti", "Ti", "Ti", "Al", "Al", "Al", "Al", "Al", "Ti", "Ti", "Ti", "Ti", "Ti", "Al", "Al", "Al", "Al", "Al", "Ti", "Ti", "Ti", "Ti", "Ti", "Al", "Al", "Al", "Al", "Al", "Ti", "Ti", "Ti", "Ti", "Ti", "Al", "Al", "Al", "Al", "Al"], "positions_angstrom": [[-6.77, -9.011, 5.5], [-5.759, -6.115, 5.5], [-4.749, -3.219, 5.5], [-11.426, -9.011, 5.5], [-3.739, -0.322, 5.5], [-8.156, -6.903, 5.688], [-7.146, -4.006, 5.688], [-6.136, -1.11, 5.688], [-9.166, -9.799, 5.688], [-1.479, -1.11, 5.688], [-10.509, -7.706, 5.85], [-5.853, -7.706, 5.85], [-4.842, -4.81, 5.85], [-2.822, 0.983, 5.85], [-3.832, -1.913, 5.85], [-9.54, -8.044, 7.472], [-8.53, -5.148, 7.472], [-3.873, -5.148, 7.472], [-1.852, 0.645, 7.472], [-2.863, -2.251, 7.472], [-7.269, -8.835, 7.854], [-6.258, -5.939, 7.854], [-5.248, -3.043, 7.854], [-11.925, -8.835, 7.854], [-4.238, -0.146, 7.854], [-8.611, -6.743, 8.158], [-7.6, -3.846, 8.158], [-2.944, -3.846, 8.158], [-9.621, -9.639, 8.158], [-1.933, -0.95, 8.158], [-7.603, -7.088, 9.566], [-6.606, -4.182, 9.573], [-5.57, -1.311, 9.584], [-8.561, -10.012, 9.582], [-4.533, 1.579, 9.602], [-9.91, -7.932, 9.942], [-8.973, -4.957, 9.918], [-4.298, -4.991, 9.94], [-2.21, 0.768, 9.941], [-3.247, -2.125, 9.927], [-7.573, -8.728, 10.275], [-6.63, -5.782, 10.263], [-5.589, -2.931, 10.277], [-12.198, -8.758, 10.314], [-4.555, -0.061, 10.315], [-10.271, -6.133, 11.78], [-5.724, -6.084, 11.776], [-4.589, -3.271, 11.749], [-11.132, -9.13, 11.828], [-3.549, -0.4, 11.785], [-8.026, -6.832, 11.85], [-7.004, -4.009, 11.929], [-5.922, -1.242, 11.949], [-8.746, -9.93, 11.934], [-1.214, -1.211, 11.94], [-10.085, -7.875, 12.462], [-9.597, -4.722, 12.499], [-4.791, -4.839, 12.497], [-2.655, 0.877, 12.521], [-3.674, -2.013, 12.421], [-11.816, -5.007, 14.34], [-13.745, -7.056, 14.294], [-15.413, -9.402, 14.139], [-17.051, -11.875, 14.115], [-18.658, -14.412, 14.116], [-8.982, -5.306, 14.449], [-10.956, -7.461, 14.433], [-12.706, -9.675, 14.506], [-14.385, -11.976, 14.547], [-16.009, -14.408, 14.4], [-9.435, -6.728, 16.673], [-11.204, -8.998, 16.697], [-12.927, -11.285, 16.708], [-14.644, -13.615, 16.682], [-16.349, -15.966, 16.652], [-10.358, -4.106, 16.635], [-12.155, -6.412, 16.683], [-13.914, -8.695, 16.669], [-15.635, -10.997, 16.64], [-17.337, -13.356, 16.595], [-10.671, -5.672, 18.988], [-12.411, -7.99, 18.988], [-14.15, -10.307, 18.988], [-15.89, -12.624, 18.988], [-17.63, -14.941, 18.988], [-11.625, -3.066, 18.988], [-13.364, -5.383, 18.988], [-15.104, -7.7, 18.988], [-16.843, -10.017, 18.988], [-18.583, -12.334, 18.988], [-11.851, -4.735, 21.296], [-13.591, -7.052, 21.296], [-15.33, -9.369, 21.296], [-17.07, -11.686, 21.296], [-18.81, -14.003, 21.296], [-9.158, -5.025, 21.296], [-10.898, -7.342, 21.296], [-12.638, -9.659, 21.296], [-14.377, -11.976, 21.296], [-16.117, -14.293, 21.296]]}, "structure_relaxed_by_DFT": {"cell_angstrom": [[-3.646, 2.896, 0.0], [-8.698, -11.585, 0.0], [0.0, 0.0, 26.796]], "elements": ["B", "B", "B", "B", "B", "Mg", "Mg", "Mg", "Mg", "Mg", "B", "B", "B", "B", "B", "B", "B", "B", "B", "B", "Mg", "Mg", "Mg", "Mg", "Mg", "B", "B", "B", "B", "B", "B", "B", "B", "B", "B", "Mg", "Mg", "Mg", "Mg", "Mg", "B", "B", "B", "B", "B", "B", "B", "B", "B", "B", "Mg", "Mg", "Mg", "Mg", "Mg", "B", "B", "B", "B", "B", "Ti", "Ti", "Ti", "Ti", "Ti", "Al", "Al", "Al", "Al", "Al", "Ti", "Ti", "Ti", "Ti", "Ti", "Al", "Al", "Al", "Al", "Al", "Ti", "Ti", "Ti", "Ti", "Ti", "Al", "Al", "Al", "Al", "Al", "Ti", "Ti", "Ti", "Ti", "Ti", "Al", "Al", "Al", "Al", "Al"], "positions_angstrom": [[-6.77, -9.011, 5.5], [-5.759, -6.115, 5.5], [-4.749, -3.219, 5.5], [-11.426, -9.011, 5.5], [-3.739, -0.322, 5.5], [-8.156, -6.903, 5.688], [-7.146, -4.006, 5.688], [-6.136, -1.11, 5.688], [-9.166, -9.799, 5.688], [-1.479, -1.11, 5.688], [-10.509, -7.706, 5.85], [-5.853, -7.706, 5.85], [-4.842, -4.81, 5.85], [-2.822, 0.983, 5.85], [-3.832, -1.913, 5.85], [-9.54, -8.044, 7.472], [-8.53, -5.148, 7.472], [-3.873, -5.148, 7.472], [-1.852, 0.645, 7.472], [-2.863, -2.251, 7.472], [-7.269, -8.835, 7.854], [-6.258, -5.939, 7.854], [-5.248, -3.043, 7.854], [-11.925, -8.835, 7.854], [-4.238, -0.146, 7.854], [-8.611, -6.743, 8.158], [-7.6, -3.846, 8.158], [-2.944, -3.846, 8.158], [-9.621, -9.639, 8.158], [-1.933, -0.95, 8.158], [-7.6, -7.087, 9.598], [-6.595, -4.187, 9.59], [-5.569, -1.315, 9.608], [-8.56, -10.008, 9.604], [-4.547, 1.581, 9.634], [-9.916, -7.924, 9.95], [-8.97, -4.963, 9.929], [-4.302, -4.994, 9.947], [-2.228, 0.771, 9.951], [-3.264, -2.121, 9.939], [-7.588, -8.723, 10.296], [-6.635, -5.785, 10.273], [-5.609, -2.925, 10.282], [-12.223, -8.745, 10.322], [-4.585, -0.045, 10.327], [-10.279, -6.138, 11.815], [-5.72, -6.094, 11.782], [-4.617, -3.27, 11.747], [-11.135, -9.131, 11.834], [-3.586, -0.39, 11.803], [-8.024, -6.816, 11.884], [-6.994, -4.014, 11.953], [-5.981, -1.24, 11.982], [-8.738, -9.928, 11.953], [-1.22, -1.203, 11.958], [-10.089, -7.879, 12.471], [-9.598, -4.723, 12.532], [-4.759, -4.857, 12.507], [-2.674, 0.881, 12.55], [-3.727, -1.995, 12.454], [-11.745, -4.989, 14.343], [-13.731, -7.03, 14.267], [-15.346, -9.38, 14.112], [-17.015, -11.879, 14.106], [-18.631, -14.382, 14.136], [-8.929, -5.275, 14.47], [-10.926, -7.442, 14.452], [-12.676, -9.669, 14.495], [-14.335, -11.962, 14.549], [-15.967, -14.409, 14.394], [-9.443, -6.715, 16.665], [-11.199, -9.015, 16.695], [-12.92, -11.291, 16.708], [-14.644, -13.61, 16.685], [-16.349, -15.942, 16.663], [-10.357, -4.095, 16.624], [-12.147, -6.412, 16.663], [-13.897, -8.698, 16.629], [-15.62, -10.996, 16.618], [-17.326, -13.346, 16.587], [-10.684, -5.655, 18.964], [-12.424, -7.972, 18.964], [-14.163, -10.29, 18.964], [-15.903, -12.606, 18.964], [-17.643, -14.924, 18.964], [-11.638, -3.049, 18.964], [-13.377, -5.366, 18.964], [-15.117, -7.683, 18.964], [-16.856, -10.0, 18.964], [-18.596, -12.317, 18.964], [-11.864, -4.718, 21.272], [-13.604, -7.035, 21.272], [-15.343, -9.352, 21.272], [-17.083, -11.669, 21.272], [-18.823, -13.986, 21.272], [-9.171, -5.008, 21.272], [-10.911, -7.325, 21.272], [-12.65, -9.642, 21.272], [-14.39, -11.959, 21.272], [-16.13, -14.276, 21.272]]}, "notes_on_the_results": {"warnings": ["The ceramic's top, from which the height is taken, is at its highest B, and 0.29 Å above the bare face's. Of the atoms in its outer 1 Å, 5 of 10 B have risen by 0.19 to 0.29 Å, 4 of 10 B have sunk by 0.11 to 0.17 Å and 5 of 5 Mg have sunk by 0.12 to 0.21 Å. The rest have kept their heights within 0.1 Å.", "By PET-MAD's energies of known phases, these two would react, by 0.38 eV an atom. This is their contact before any new phase has grown."]}, "run_times": ["search of a film's placings with PET-MAD (100 atoms): 55 s on 16 vCPUs (AMD EPYC).", "r²SCAN+rVV10 relaxation of a slab, 5 runs (40 to 100 atoms): 56 to 280 s each on 16 vCPUs (AMD EPYC, Intel Xeon)."]}